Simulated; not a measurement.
{"material": "amorphous SiO₂/largely crystalline HfO₂ with an oxide layer of 75% Po and 25% Lu", "family": "dipole layers between amorphous silica and largely crystalline hafnia", "design": {"dopant": "Lu", "codopant": "Po", "share": 75}, "added_cations_1e14_per_cm2": {"Lu": 1.81, "Po": 5.44}, "method": "Learned potentials made this structure. NEP89 quenched the two films, and PET-MAD relaxed them, and then, with every mass set to 25 u, melted the middle of the stack at 5000 K, held it at 3200 K for 4.5 ps, cooled it to 1400 K in 9 ps and then to 100 K, and relaxed it. r²SCAN at 500 eV (PAW, Γ point, dipole correction) then relaxed it for up to 12 steps, towards 0.12 eV/Å. Atoms tagged 0 stayed where the potentials put them, and those tagged 2 moved as one body. The undoped stacks' and crystalline oxides' values were calculated beforehand in the DFT code, with the same PAW files. A threshold shift is the vacuum step of a blank, which is the same stack with a layer of HfO₂, less this stack's.", "check_against_measurements": "This method missed its check: for six elements, differences between mean shifts were 0.32 V off, where 0.25 was allowed and predicting no change gives 0.44. That supports a large change's direction, and not its size. The other quantities are unchecked. No measured shift was compared for Lu. No measured shift was compared for Po.", "limits": "There is no silicon channel, gate metal or fixed charge, and the layer was put at the interface by hand. The potentials have no explicit long-range electrostatics. PET-MAD's energies favour large dipoles more than r²SCAN's do, so it probably exaggerates differences between layers. The slab's free faces can set its gap. The melt's height is fixed by an assumed volume for each oxide, which the added thickness mostly repeats.", "note": "This is one small glass. Its step scatters from glass to glass by 0.6 to 1.2 V, depending on the layer, so only the mean of many is a prediction. A state's shares are as the DFT code divides it among the atoms, and another division would give other shares.", "zero_of_the_shifts": "The blank only adds HfO₂ to HfO₂, which should shift nothing, yet its vacuum step lies 0.26 ± 0.05 V from that of the stack with no layer, for an unknown cause. So the zero of these shifts is unsure by about that much, and those from the blank were mostly more negative than the measured ones.", "threshold_shift_of_all_cells_V": {"mean": -0.796, "standard_error": 0.071, "cells": 125, "mean_from_the_stack_with_no_layer": -0.527}, "r2SCAN": {"vacuum_step_hafnia_less_silica_eV": -1.222, "slab_gap_eV": 3.081, "highest_filled_state_shares": {"O": 0.91, "Si": 0.0, "Hf": 0.02, "Po": 0.02, "Lu": 0.04}, "lowest_empty_state_shares": {"O": 0.46, "Si": 0.02, "Hf": 0.03, "Po": 0.49, "Lu": 0.0}, "threshold_shift_V": 0.338, "largest_force_left_eV_per_angstrom": 1.184, "dopants": {"Lu": {"effective_coordination_number": 5.64, "oxygen_bond_angstrom": 2.223, "share_of_its_oxygens_on_Si": 0.1, "share_of_its_oxygens_on_Hf": 0.5}, "Po": {"effective_coordination_number": 3.32, "oxygen_bond_angstrom": 2.043, "share_of_its_oxygens_on_Si": 0.33, "share_of_its_oxygens_on_Hf": 0.28}}, "Si_O_Si_bridges": 44, "oxygens_on_one_Si": 8, "O_O_bonds": 0}, "structure_from_the_learned_potentials": {"cell_angstrom": [10.5, 10.5, 30.0], "elements": "O Si O O O O Si O O O Si O O Si O O Si Si Si O O Si O O O Si Si O Si O O O Si O O Si Si O O Si O Si O Si O O O O Si Si O O Si O O Si O O Si O O O O O O O Si O O O Si O O O Hf O O O O O Hf O O Hf O O Hf O O O Hf O O O Hf O O O Hf O Hf O O O O O O O O O O O Hf O O Hf Hf Hf O O Hf O O Hf Hf Hf Hf Hf Hf Hf O O O Hf Hf Hf O O O O O O Hf O O O O Po O O O Lu O O O Po Po O O Po O O Po Po O O Lu", "tags": "01001000101100110111010010110011010010011000100000010010000101110110111111221222111211221221211221211122211212222211212222212122211111112111121211111111111111111111111", "positions_angstrom": [[7.891, 5.193, 6.634], [9.335, 1.793, 10.684], [6.822, 0.282, 8.364], [1.609, 0.13, 8.315], [1.751, 2.086, 10.531], [0.536, 1.276, 6.193], [8.693, 3.921, 7.298], [8.406, 7.182, 8.336], [2.846, 3.635, 12.313], [0.491, 7.145, 8.228], [8.905, 4.692, 10.394], [7.808, 1.766, 10.176], [2.058, 3.404, 5.684], [9.74, 7.282, 9.274], [9.782, 6.086, 10.41], [6.928, 8.777, 10.244], [4.563, 2.6, 8.573], [2.233, 8.142, 11.701], [6.011, 5.67, 11.348], [2.286, 6.92, 12.753], [5.439, 8.671, 8.067], [9.804, 9.362, 11.454], [3.94, 5.146, 5.546], [1.858, 6.798, 5.955], [2.632, 7.472, 10.242], [4.308, 0.776, 6.244], [9.011, 5.111, 15.765], [3.318, 9.31, 12.006], [6.03, 9.64, 9.218], [7.02, 7.79, 6.161], [5.898, 9.614, 12.48], [4.338, 1.214, 12.498], [7.302, 1.797, 8.63], [9.739, 8.762, 9.935], [4.41, 7.724, 5.8], [0.564, 7.515, 6.632], [6.966, 8.532, 11.861], [9.622, 7.086, 6.004], [4.414, 2.258, 5.496], [2.74, 3.395, 10.703], [9.661, 0.502, 11.631], [1.221, 1.483, 9.117], [6.127, 2.892, 8.671], [3.434, 6.524, 6.282], [7.247, 9.196, 14.731], [3.928, 3.719, 7.618], [5.436, 10.142, 5.887], [4.317, 1.161, 7.836], [8.194, 6.815, 6.755], [3.628, 3.622, 6.029], [8.135, 2.38, 7.346], [4.873, 5.969, 10.21], [0.884, 2.815, 6.614], [3.536, 6.479, 7.891], [10.128, 1.426, 9.321], [1.424, 10.497, 6.693], [8.848, 4.271, 8.859], [2.868, 0.084, 5.956], [5.616, 8.594, 6.451], [3.736, 4.947, 14.548], [0.703, 9.109, 6.374], [6.614, 9.939, 17.08], [5.558, 4.499, 12.384], [4.9, 10.356, 10.165], [10.112, 3.799, 6.525], [4.09, 2.773, 10.085], [3.377, 6.191, 9.527], [1.507, 2.741, 8.13], [9.542, 3.372, 11.183], [0.776, 8.861, 11.911], [4.577, 10.304, 11.764], [2.504, 4.837, 9.957], [7.903, 3.199, 18.486], [6.608, 8.472, 20.646], [10.092, 0.486, 22.975], [8.344, 9.869, 22.688], [10.11, 0.751, 20.796], [6.592, 9.547, 24.5], [8.343, 7.146, 22.496], [8.34, 1.896, 22.489], [10.246, 4.836, 18.965], [6.644, 3.267, 20.698], [1.032, 7.068, 15.35], [4.841, 8.4, 24.077], [10.116, 6.016, 20.831], [8.364, 0.645, 18.833], [1.341, 8.402, 24.081], [1.341, 4.623, 22.691], [1.425, 3.525, 18.77], [4.841, 9.87, 22.686], [8.341, 3.147, 24.075], [9.847, 5.061, 14.347], [8.342, 4.621, 22.688], [8.315, 5.79, 18.985], [8.351, 7.295, 20.362], [3.093, 1.855, 24.444], [3.096, 7.106, 24.453], [10.012, 4.804, 17.001], [6.592, 5.735, 22.98], [4.919, 0.783, 18.996], [10.053, 9.85, 18.934], [10.089, 8.5, 20.436], [4.839, 4.622, 22.689], [6.588, 7.107, 24.448], [6.591, 1.855, 24.442], [3.162, 5.982, 20.795], [1.125, 0.876, 18.663], [4.838, 7.147, 22.493], [3.119, 8.51, 20.676], [4.839, 1.896, 22.488], [10.088, 1.854, 24.447], [1.341, 9.871, 22.688], [3.091, 0.486, 22.974], [1.338, 7.149, 22.498], [1.367, 6.067, 18.926], [8.341, 2.029, 20.351], [8.343, 8.399, 24.079], [3.094, 4.719, 19.132], [3.09, 9.548, 24.501], [1.338, 1.898, 22.491], [4.84, 3.147, 24.074], [10.093, 9.546, 24.504], [10.089, 7.104, 24.457], [1.38, 7.434, 20.38], [10.091, 5.737, 22.982], [1.274, 2.16, 20.334], [1.34, 3.149, 24.077], [6.593, 0.484, 22.973], [3.09, 5.737, 22.981], [6.543, 9.922, 19.181], [8.212, 8.588, 18.706], [4.997, 6.061, 18.78], [6.658, 0.72, 20.844], [6.565, 4.69, 19.278], [4.846, 7.384, 20.375], [4.834, 2.186, 20.393], [6.591, 4.295, 24.502], [6.555, 5.969, 20.869], [3.721, 7.767, 16.044], [9.968, 3.282, 20.329], [4.83, 8.773, 18.855], [10.091, 4.294, 24.504], [3.229, 9.989, 19.163], [3.089, 4.295, 24.504], [1.316, 0.102, 15.278], [3.093, 5.023, 17.099], [8.156, 6.446, 15.985], [1.613, 1.513, 16.617], [10.0, 1.82, 16.57], [10.116, 9.258, 17.01], [7.401, 5.072, 10.796], [8.265, 8.441, 16.457], [2.976, 0.751, 20.768], [1.524, 8.799, 18.727], [7.904, 3.856, 15.688], [1.384, 5.619, 14.112], [4.503, 3.175, 13.468], [3.063, 3.241, 20.623], [4.865, 3.568, 18.854], [8.014, 2.085, 16.7], [3.045, 10.456, 17.152], [8.533, 8.723, 12.265], [4.572, 5.993, 16.219], [5.587, 10.124, 15.294], [6.376, 7.041, 12.152], [6.054, 1.582, 15.152], [1.694, 8.755, 16.414]]}, "structure_after_r2SCAN": {"cell_angstrom": [10.5, 10.5, 30.0], "elements": "O Si O O O O Si O O O Si O O Si O O Si Si Si O O Si O O O Si Si O Si O O O Si O O Si Si O O Si O Si O Si O O O O Si Si O O Si O O Si O O Si O O O O O O O Si O O O Si O O O Hf O O O O O Hf O O Hf O O Hf O O O Hf O O O Hf O O O Hf O Hf O O O O O O O O O O O Hf O O Hf Hf Hf O O Hf O O Hf Hf Hf Hf Hf Hf Hf O O O Hf Hf Hf O O O O O O Hf O O O O Po O O O Lu O O O Po Po O O Po O O Po Po O O Lu", "tags": "01001000101100110111010010110011010010011000100000010010000101110110111111221222111211221221211221211122211212222211212222212122211111112111121211111111111111111111111", "positions_angstrom": [[7.891, 5.193, 6.634], [9.331, 1.796, 10.684], [6.822, 0.282, 8.364], [1.609, 0.13, 8.315], [1.745, 2.096, 10.53], [0.536, 1.276, 6.193], [8.693, 3.921, 7.298], [8.406, 7.182, 8.336], [2.883, 3.687, 12.275], [0.491, 7.145, 8.228], [8.963, 4.701, 10.384], [7.808, 1.777, 10.17], [2.058, 3.404, 5.684], [9.74, 7.282, 9.274], [9.84, 6.089, 10.396], [6.948, 8.744, 10.204], [4.563, 2.6, 8.573], [2.28, 8.192, 11.724], [6.053, 5.602, 11.289], [2.174, 7.031, 12.831], [5.439, 8.671, 8.067], [9.83, 9.37, 11.42], [3.94, 5.146, 5.546], [1.858, 6.798, 5.955], [2.717, 7.476, 10.3], [4.308, 0.776, 6.244], [9.048, 5.858, 15.481], [3.399, 9.327, 12.094], [6.03, 9.64, 9.218], [7.02, 7.79, 6.161], [6.007, 9.509, 12.503], [4.646, 1.176, 12.65], [7.302, 1.797, 8.63], [9.734, 8.771, 9.907], [4.41, 7.724, 5.8], [0.564, 7.515, 6.632], [7.028, 8.439, 11.797], [9.622, 7.086, 6.004], [4.414, 2.258, 5.496], [2.735, 3.412, 10.689], [9.625, 0.493, 11.62], [1.221, 1.483, 9.117], [6.127, 2.892, 8.671], [3.434, 6.524, 6.282], [8.038, 10.263, 14.36], [3.928, 3.719, 7.618], [5.436, 10.142, 5.887], [4.317, 1.161, 7.836], [8.194, 6.815, 6.755], [3.628, 3.622, 6.029], [8.135, 2.38, 7.346], [4.896, 5.917, 10.183], [0.884, 2.815, 6.614], [3.536, 6.479, 7.891], [10.127, 1.422, 9.324], [1.424, 10.497, 6.693], [8.848, 4.271, 8.859], [2.868, 0.084, 5.956], [5.616, 8.594, 6.451], [4.249, 5.347, 14.181], [0.703, 9.109, 6.374], [7.089, 10.448, 16.703], [5.716, 4.266, 12.166], [4.953, 10.343, 10.228], [10.112, 3.799, 6.525], [4.074, 2.749, 10.08], [3.396, 6.185, 9.526], [1.507, 2.741, 8.13], [9.556, 3.37, 11.18], [0.848, 8.986, 11.81], [4.688, 10.285, 11.841], [2.504, 4.843, 9.918], [8.354, 3.815, 18.134], [7.025, 9.046, 20.231], [10.497, 1.055, 22.613], [8.749, 10.438, 22.326], [10.502, 1.341, 20.439], [6.997, 10.116, 24.138], [8.748, 7.715, 22.134], [8.745, 2.465, 22.126], [10.626, 5.459, 18.62], [7.038, 3.862, 20.332], [0.436, 8.27, 15.063], [5.246, 8.969, 23.715], [10.539, 6.578, 20.432], [8.753, 1.304, 18.467], [1.746, 8.971, 23.719], [1.746, 5.192, 22.328], [1.788, 4.148, 18.429], [5.246, 10.439, 22.323], [8.746, 3.716, 23.712], [9.865, 5.789, 14.048], [8.747, 5.19, 22.326], [8.69, 6.378, 18.656], [8.765, 7.898, 20.003], [3.498, 2.424, 24.082], [3.501, 7.675, 24.091], [10.275, 5.79, 16.589], [6.996, 6.304, 22.617], [5.345, 1.346, 18.607], [10.459, 10.504, 18.711], [10.503, 9.079, 20.175], [5.244, 5.191, 22.327], [6.993, 7.676, 24.086], [6.996, 2.424, 24.08], [3.548, 6.567, 20.436], [1.508, 1.554, 18.345], [5.243, 7.716, 22.131], [3.518, 9.092, 20.286], [5.244, 2.465, 22.126], [10.493, 2.422, 24.085], [1.746, 10.44, 22.326], [3.496, 1.055, 22.611], [1.743, 7.718, 22.136], [1.768, 6.677, 18.521], [8.716, 2.649, 20.023], [8.748, 8.968, 23.717], [3.5, 5.285, 18.799], [3.495, 10.117, 24.139], [1.743, 2.467, 22.129], [5.245, 3.716, 23.712], [10.498, 10.115, 24.142], [10.494, 7.673, 24.094], [1.782, 8.02, 20.015], [10.496, 6.306, 22.62], [1.664, 2.788, 20.012], [1.745, 3.718, 23.714], [6.998, 1.053, 22.611], [3.495, 6.306, 22.619], [6.966, 10.489, 18.776], [8.744, 9.201, 18.348], [5.342, 6.616, 18.41], [7.057, 1.298, 20.468], [6.936, 5.286, 18.916], [5.243, 7.956, 20.005], [5.243, 2.731, 20.028], [6.996, 4.864, 24.14], [6.924, 6.55, 20.498], [3.307, 7.908, 15.472], [10.352, 3.885, 19.987], [5.231, 9.332, 18.458], [10.496, 4.863, 24.142], [3.644, 10.567, 18.782], [3.494, 4.864, 24.142], [1.682, 0.979, 14.906], [3.436, 5.36, 16.714], [8.17, 7.179, 15.668], [2.022, 2.236, 16.371], [10.521, 3.023, 16.278], [10.485, 10.371, 16.716], [7.469, 5.134, 10.732], [8.901, 9.133, 15.987], [3.398, 1.335, 20.383], [1.852, 9.441, 18.376], [8.069, 4.536, 15.576], [1.27, 6.493, 14.575], [4.536, 3.345, 13.441], [3.464, 3.828, 20.262], [5.263, 4.118, 18.506], [8.537, 2.736, 16.402], [3.399, 11.097, 16.803], [8.59, 8.635, 12.216], [4.684, 6.492, 15.728], [6.21, 10.742, 14.872], [6.4, 6.971, 12.12], [6.38, 2.241, 14.86], [1.908, 9.61, 16.02]]}, "run_times": ["melt and quench of 2 cells with the learned potential PET-MAD, 64 runs (167 atoms): 2,198 to 5,566 s each on 4 vCPUs (AMD EPYC, Intel Xeon).", "r²SCAN relaxation, 126 runs (167 atoms): 464 to 2,508 s each on 16 vCPUs (AMD EPYC, Intel Xeon).", "HSE06 single point, 4 runs (167 atoms): 649 to 1,400 s each on 16 vCPUs (AMD EPYC, Intel Xeon)."]}